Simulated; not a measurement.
{"formula": "Ca2MnNi4Ge3", "space_group": "P-4m2", "property": "Bader charges", "method": {"name": "r²SCAN, with Bader's analysis of the density", "program": "our DFT code", "known_error": "In our tests on over 100 crystals, our DFT code's and VASP's mean charges of an element differed by 0.01 e in the median, and by about 0.3 e at most, in perchlorates, where our DFT code's match a calculation with all the electrons."}, "notes": ["Sites are numbered by element in the order of the structure's list, and are given only where an element's atoms differ by 0.05 e or more.", "A Bader charge is not an oxidation state: in a salt it's usually smaller, and in an alloy it also counts how the atoms share the space.", "Our own script averages the atoms' charges, and gives any maximum of the density on a bond between two like atoms of a non-metal or metalloid to those atoms.", "Electrons between the atoms, as in an electride, count as an atom's unless the density has a maximum there.", "The remaining notes are on the crystal's structure and ground state.", "r²SCAN can give a metal moments that are too large, or that the real one lacks, and can choose the wrong order."], "structure": {"cell": {"a": 4.055, "c": 9.802}, "sites": [["Ca", "2g", 0, 0.5, 0.2554], ["Mn", "1a", 0, 0, 0], ["Ni", "1c", 0.5, 0.5, 0.5], ["Ni", "1d", 0, 0, 0.5], ["Ni", "2g", 0, 0.5, 0.8665], ["Ge", "1b", 0.5, 0.5, 0], ["Ge", "2g", 0, 0.5, 0.6256]], "relaxed_in": "r²SCAN", "starting_structure": "a calculated one from the Alexandria database"}, "values": {"mean_charges_e": {"Ca": 1.39, "Mn": 0.51, "Ni": -0.51, "Ge": -0.42}, "charges_of_unlike_sites_e": {"Ni1": -0.31, "Ni2": -0.3, "Ni3": -0.72}, "mean_basin_volumes_Å3": {"Ca": 12.9, "Mn": 14.0, "Ni": 15.9, "Ge": 19.3}}, "ground_state": {"method": "r²SCAN", "program": "our DFT code", "energy_above_hull_meV_per_atom": 40, "magnetic_order": "antiferromagnetic"}, "run_times": {"this_property": ["Our DFT code, r²SCAN single point with Bader charges (20 atoms, 288 k-points, spin-polarised): 95 s on 16 vCPUs (AMD EPYC)."]}}